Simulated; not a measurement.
{"formula": "ZrVSi", "space_group": "P4/nmm", "property": "magnetic moments under pressure", "method": {"name": "r²SCAN, from cells of slightly less and more volume with the shape and atoms relaxed, at 0 K", "program": "dft", "known_error": "In our tests of r²SCAN on three strongly magnetic metals, the net moment's fall with pressure was within 12% of the measured one in two of them, but three times too small in YFe₂, and in 29 crystals whose d ln m/d ln V was 1 or more, another meta-GGA found no magnetic order in half, and typically differed by a factor of two in the rest."}, "caution": "The crystal's structure or ground state is in some doubt; see the notes after the results.", "structure": {"origin_choice": 2, "cell": {"a": 3.678, "c": 7.233}, "sites": [["Zr", "2c", 0.25, 0.25, 0.3591], ["V", "2a", 0.75, 0.25, 0], ["Si", "2c", 0.25, 0.25, 0.756]], "relaxed_in": "r²SCAN", "starting_structure": "a measured one from the Crystallography Open Database"}, "values": {"log_moment_slope_with_log_volume": null, "hydrostatic_bulk_modulus_GPa": 153}, "ground_state": {"method": "r²SCAN", "program": "dft", "energy_above_hull_meV_per_atom": 0, "magnetic_order": "antiferromagnetic", "kind_of_order_is_decided_in_this_method": false}, "notes_on_the_results": {"notes": ["With 2% less and more volume (steps of 0.02 in ln V), and the shape and atoms relaxed, in the same magnetic order, the pressure changes by +3.22 and −2.91 GPa, which is a bulk modulus of 153 GPa. Each 1% of volume changes a by 0.35% and c by 0.31%.", "The moments are lost when squeezed, so no slope is given. From the squeezed cell to the stretched one, the integral of the spin density's size is 0.000, 0.135 and 0.209 μB per atom.", "The remaining notes are on the crystal's structure and ground state.", "The magnetic order is undecided, since the lowest states are too close to rank with confidence. Only some starts reach its moments, and DFT often gives such a metal moments that the real one lacks, so this one's may not be real."]}, "run_times": {"this_property": ["r²SCAN relaxation in a fixed cell, 6 runs (12 atoms, 484 k-points, spin-polarised): from 27 s to 47 s (both of those: 2 steps) on 16 vCPUs (AMD EPYC), summing to 4.0 min."]}}